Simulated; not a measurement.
{"formula": "Y7PS5", "space_group": "C2/m", "property": "Bader charges", "method": {"name": "r²SCAN, with Bader's analysis of the density", "program": "our DFT code", "known_error": "In our tests on over 100 crystals, our DFT code's and VASP's mean charges of an element differed by 0.01 e in the median, and by about 0.3 e at most, in perchlorates, where our DFT code's match a calculation with all the electrons."}, "notes": ["Sites are numbered by element in the order of the structure's list, and are given only where an element's atoms differ by 0.05 e or more.", "A Bader charge is not an oxidation state: in a salt it's usually smaller, and in an alloy it also counts how the atoms share the space.", "Our own script averages the atoms' charges, and gives any maximum of the density on a bond between two like atoms of a non-metal or metalloid to those atoms.", "Electrons between the atoms, as in an electride, count as an atom's unless the density has a maximum there."], "values": {"mean_charges_e": {"Y": 1.55, "P": -2.25, "S": -1.72}, "charges_of_unlike_sites_e": {"Y1": 1.58, "Y2": 1.69, "Y3": 1.26, "Y4": 1.37, "Y5": 1.74, "Y6": 1.77, "Y7": 1.44, "S1": -1.64, "S2": -1.67, "S3": -1.7, "S4": -1.76, "S5": -1.79, "S6": -1.71}, "mean_basin_volumes_Å3": {"Y": 17.3, "P": 32.9, "S": 26.8}}, "structure": {"cell": {"a": 12.812, "b": 3.863, "c": 23.328, "beta": 91.86}, "sites": [["Y", "4i", 0.0796, 0, 0.3921], ["Y", "4i", 0.0985, 0, 0.1159], ["Y", "4i", 0.1836, 0, 0.8226], ["Y", "4i", 0.2, 0, 0.6805], ["Y", "4i", 0.3582, 0, 0.4625], ["Y", "4i", 0.366, 0, 0.0368], ["Y", "4i", 0.4612, 0, 0.7478], ["P", "4i", 0.1953, 0, 0.2325], ["S", "2a", 0, 0, 0], ["S", "2c", 0, 0, 0.5], ["S", "4i", 0.2728, 0, 0.9291], ["S", "4i", 0.2797, 0, 0.5719], ["S", "4i", 0.4399, 0, 0.3563], ["S", "4i", 0.4576, 0, 0.1434]], "relaxed_in": "r²SCAN", "starting_structure": "a calculated one from the Alexandria database"}, "ground_state": {"method": "r²SCAN", "program": "our DFT code", "energy_above_hull_meV_per_atom": 54, "magnetic_order": "none"}, "run_times": {"this_property": ["Our DFT code, r²SCAN single point with Bader charges (26 atoms, 225 k-points): 28 s on 16 vCPUs (AMD EPYC)."]}}